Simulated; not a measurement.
{"formula": "V2Ni", "space_group": "P4_2/mnm", "property": "Bader charges", "method": {"name": "r²SCAN, with Bader's analysis of the density", "program": "our DFT code", "known_error": "In our tests on over 100 crystals, our DFT code's and VASP's mean charges of an element differed by 0.01 e in the median, and by about 0.3 e at most, in perchlorates, where our DFT code's match a calculation with all the electrons."}, "notes": ["Sites are numbered by element in the order of the structure's list, and are given only where an element's atoms differ by 0.05 e or more.", "A Bader charge is not an oxidation state: in a salt it's usually smaller, and in an alloy it also counts how the atoms share the space.", "Our own script averages the atoms' charges, and gives any maximum of the density on a bond between two like atoms of a non-metal or metalloid to those atoms.", "Electrons between the atoms, as in an electride, count as an atom's unless the density has a maximum there."], "caution": "The crystal's structure or ground state is in some doubt; see the notes after the results.", "structure": {"cell": {"a": 8.917, "c": 4.597}, "sites": [["V", "4f", 0.3921, 0.3921, 0], ["V", "8i", 0.1242, 0.4633, 0], ["V", "8j", 0.1787, 0.1787, 0.2545], ["Ni", "2a", 0, 0, 0], ["Ni", "8i", 0.068, 0.7408, 0]], "relaxed_in": "r²SCAN", "starting_structure": "a calculated one from the Open Quantum Materials Database"}, "values": {"mean_charges_e": {"V": 0.57, "Ni": -1.14}, "charges_of_unlike_sites_e": {"V1": 0.61, "V2": 0.59, "V3": 0.53, "Ni1": -0.86, "Ni2": -1.21}, "mean_basin_volumes_Å3": {"V": 11.2, "Ni": 14.2}}, "ground_state": {"method": "r²SCAN", "program": "our DFT code", "energy_above_hull_meV_per_atom": 2, "magnetic_order": "ferrimagnetic", "kind_of_order_is_decided_in_this_method": false}, "notes_on_the_results": {"notes": ["The remaining notes are on the crystal's structure and ground state.", "The magnetic order is undecided, since the lowest states are too close to rank with confidence. DFT often gives a metal weak moments that the real one lacks, so this one's may not be real."]}, "run_times": {"this_property": ["Our DFT code, r²SCAN single point with Bader charges (30 atoms, 256 k-points, spin-polarised): 7.0 min on 16 vCPUs (Intel Xeon)."]}}